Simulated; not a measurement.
{"material": "amorphous Mg₀.₉Nb₀.₁O₁.₁₅ on GaN", "family": "amorphous insulators on GaN and silicon carbide", "design": {"channel": "GaN", "host": "Mg", "guest": "Nb", "share": 0.1, "nitrogen": 0}, "what": "one cell of amorphous Mg₀.₉Nb₀.₁O₁.₁₅", "formula": "Mg52Nb6O67", "method": "Quenched from the melt with the learned potential PET-MAD, which also gave the vibrations, and relaxed with its cell in r²SCAN (our DFT code). The gap with vibrations is from one snapshot, so its difference from the gap at rest is noisy. A gap is at Γ. It passes over one filled level for every 20 anions, and up to as many empty ones that are spread over fewer than ten atoms. The optical permittivity is from r²SCAN in VASP.", "check_against_measurements": {"summary": "Barriers for holes were compared with 18 photoemission values from three groups, mostly of simple oxides on GaN. A change of insulator within one group's values was 0.63 eV off, against 1.03 eV for predicting no change, but among the metal oxides alone it was hardly better than predicting no change. Barriers for electrons failed the same check (1.6 eV off, no better than no change), and oxynitrides, the interface's own dipole and the other properties are unchecked.", "properties": {"barrier for holes": {"bar": "missed, with an error in a change of 0.63 eV, where 0.5 was allowed and predicting no change gives 1.03", "least_change_taken_as_resolved": "0.65 eV"}}, "failed": {"barrier for electrons": "an error in a change of 1.63 eV, against a bar of 0.50 and 1.60 for predicting no change"}}, "known_limit": "Against 12 measured cases on GaN and SiC, ten of this method's conduction edges were within about 0.8 eV, as often high as low. MgO's was about 3 eV too low, and that of an oxide of Al and Ti 1.5 eV too high. So a change in the barrier for electrons between insulators was no better than predicting none.", "caveats": ["By our own rule, a cell is partly crystallised if its cations' strongest Bragg peak is over half a perfect crystal's. Glassy ones have 0.15 to 0.4 of it, and some lie between.", "The hybrid's gaps of these glasses can miss those of real films by about 2 eV either way. Silica's is 9.9 eV against a measured 8.9 (Afanas'ev and Stesmans, 2000), and MgO's barriers on GaN are 2.3 eV for holes and 0.1 for electrons, against a measured 1.2 and 2.8 (Supardan and colleagues, 2019)."], "quench_ps": 14.4, "partly_crystallised": false, "density_g_cm3": 3.332, "optical_permittivity_zz": 3.177, "gap_ev": {"r2scan": 3.897, "hse06": 4.881, "dielectric_dependent_pbe0": 6.215, "dielectric_dependent_pbe0_with_vibrations": 6.007}, "cations": {"Mg": {"anions_around": 4.769, "median_bond_angstrom": 2.029}, "Nb": {"anions_around": 5.5, "median_bond_angstrom": 1.948}}, "largest_force_left_ev_angstrom": 0.021, "structure_from_learned_potential": {"lattice_angstrom": [[11.342, 0.0, 0.0], [0.0, 11.342, 0.0], [0.0, 0.0, 11.342]], "sites_fractional": [["Mg", 0.8801, 0.4612, 0.0759], ["O", 0.3116, 0.5507, 0.1216], ["O", 0.3627, 0.2745, 0.6428], ["O", 0.1822, 0.8753, 0.4602], ["O", 0.7089, 0.841, 0.2209], ["O", 0.613, 0.6559, 0.4812], ["O", 0.4143, 0.296, 0.9198], ["Mg", 0.7249, 0.3414, 0.9187], ["O", 0.4596, 0.808, 0.093], ["Mg", 0.775, 0.7836, 0.0567], ["O", 0.8484, 0.7542, 0.6489], ["O", 0.0514, 0.6393, 0.2732], ["O", 0.2165, 0.3755, 0.2838], ["O", 0.5294, 0.8104, 0.7902], ["Mg", 0.2094, 0.6196, 0.9973], ["O", 0.6792, 0.605, 0.7167], ["Mg", 0.3225, 0.9363, 0.3582], ["Mg", 0.5641, 0.5033, 0.7934], ["Mg", 0.6396, 0.5336, 0.0965], ["Mg", 0.6863, 0.8648, 0.8371], ["O", 0.7218, 0.3821, 0.0846], ["Mg", 0.1049, 0.4808, 0.1961], ["Mg", 0.3813, 0.4589, 0.981], ["Mg", 0.9941, 0.9173, 0.9318], ["Mg", 0.551, 0.9705, 0.4625], ["Mg", 0.035, 0.752, 0.6714], ["Mg", 0.0524, 0.4802, 0.8881], ["Nb", 0.7952, 0.8499, 0.5287], ["O", 0.8335, 0.7605, 0.3975], ["Mg", 0.4688, 0.7255, 0.9295], ["Mg", 0.0892, 0.9594, 0.1528], ["Mg", 0.7878, 0.0519, 0.9908], ["Nb", 0.4804, 0.1907, 0.0242], ["O", 0.4545, 0.2934, 0.1556], ["Mg", 0.1959, 0.4371, 0.4404], ["Mg", 0.7094, 0.2264, 0.1564], ["Mg", 0.9662, 0.6876, 0.1329], ["O", 0.2962, 0.7483, 0.9284], ["O", 0.7945, 0.7399, 0.8885], ["O", 0.9948, 0.3352, 0.9734], ["Mg", 0.9254, 0.0067, 0.7145], ["O", 0.5357, 0.1514, 0.4755], ["Mg", 0.7242, 0.5375, 0.5489], ["O", 0.5642, 0.0834, 0.1698], ["Mg", 0.0257, 0.2433, 0.5356], ["O", 0.0397, 0.8899, 0.7715], ["Mg", 0.3444, 0.7064, 0.2077], ["O", 0.236, 0.4987, 0.5995], ["O", 0.5187, 0.1083, 0.759], ["O", 0.239, 0.8526, 0.2075], ["Mg", 0.2895, 0.6106, 0.7426], ["Mg", 0.1839, 0.111, 0.9878], ["O", 0.9335, 0.8549, 0.0813], ["Mg", 0.2196, 0.6861, 0.5174], ["Mg", 0.5444, 0.2423, 0.6409], ["O", 0.3012, 0.986, 0.7569], ["O", 0.8564, 0.488, 0.6493], ["O", 0.7882, 1.0, 0.8218], ["Nb", 0.7178, 0.1756, 0.4571], ["Mg", 0.0309, 0.5018, 0.6225], ["O", 0.6593, 0.2642, 0.3152], ["O", 0.3165, 0.6689, 0.3748], ["Mg", 0.3088, 0.8926, 0.0471], ["Mg", 0.1986, 0.1987, 0.2917], ["O", 0.4481, 0.5713, 0.6857], ["O", 0.5263, 0.5574, 0.9567], ["O", 0.9827, 0.0969, 0.938], ["Nb", 0.0045, 0.2318, 0.8321], ["Mg", 0.2329, 0.3593, 0.7496], ["Mg", 0.9014, 0.3783, 0.361], ["Mg", 0.3487, 0.1495, 0.788], ["O", 0.6383, 0.8807, 0.5864], ["O", 0.4355, 0.4373, 0.4103], ["O", 0.7974, 0.5162, 0.3849], ["O", 0.7285, 0.0149, 0.4016], ["Mg", 0.2526, 0.9137, 0.6099], ["O", 0.7223, 0.1671, 0.6221], ["O", 0.8368, 0.111, 0.1472], ["Mg", 0.374, 0.4349, 0.2447], ["O", 0.4904, 0.8948, 0.3136], ["Mg", 0.9433, 0.6169, 0.4064], ["O", 0.0077, 0.9331, 0.3005], ["O", 0.7967, 0.6261, 0.1332], ["Mg", 0.9784, 0.2209, 0.1141], ["Nb", 0.8337, 0.6097, 0.7885], ["O", 0.2245, 0.7555, 0.678], ["O", 0.6242, 0.345, 0.7753], ["Mg", 0.3394, 0.1434, 0.5046], ["O", 0.6464, 0.1786, 0.9757], ["Mg", 0.7696, 0.3378, 0.673], ["O", 0.007, 0.6149, 0.7783], ["O", 0.6636, 0.9142, 0.0114], ["Mg", 0.4675, 0.953, 0.7092], ["O", 0.0514, 0.6554, 0.5288], ["O", 0.8753, 0.2253, 0.439], ["Mg", 0.4032, 0.4404, 0.5793], ["Nb", 0.5719, 0.9141, 0.1672], ["O", 0.9167, 0.9601, 0.5473], ["O", 0.9625, 0.3745, 0.204], ["O", 0.1907, 0.2113, 0.8474], ["O", 0.0604, 0.3755, 0.7436], ["O", 0.6546, 0.3683, 0.5345], ["O", 0.0513, 0.5674, 0.0419], ["O", 0.999, 0.156, 0.6803], ["Mg", 0.8455, 0.9641, 0.254], ["Mg", 0.7141, 0.658, 0.3072], ["O", 0.3691, 0.0694, 0.0103], ["Mg", 0.2059, 0.8635, 0.8295], ["Mg", 0.0584, 0.0007, 0.4474], ["O", 0.1502, 0.1502, 0.4623], ["Mg", 0.5615, 0.7097, 0.644], ["O", 0.3418, 0.112, 0.3308], ["O", 0.5665, 0.5615, 0.2524], ["O", 0.1236, 0.1339, 0.1498], ["Mg", 0.6852, 0.1379, 0.7924], ["O", 0.1569, 0.9393, 0.9879], ["O", 0.0323, 0.4068, 0.4734], ["Mg", 0.6182, 0.4241, 0.3697], ["Mg", 0.1163, 0.7918, 0.3241], ["Mg", 0.493, 0.1845, 0.3018], ["O", 0.8245, 0.4942, 0.9024], ["O", 0.8326, 0.2502, 0.8185], ["Mg", 0.4745, 0.6113, 0.397], ["O", 0.244, 0.4977, 0.8713], ["O", 0.3955, 0.9691, 0.5375]]}, "structure_after_r2scan": {"lattice_angstrom": [[11.341, 0.036, 0.195], [0.036, 11.105, -0.026], [0.195, -0.026, 11.453]], "sites_fractional": [["Mg", 0.8811, 0.4609, 0.0738], ["O", 0.3087, 0.5492, 0.1191], ["O", 0.3643, 0.2765, 0.6457], ["O", 0.1825, 0.8791, 0.4622], ["O", 0.7055, 0.8368, 0.2215], ["O", 0.6076, 0.6448, 0.4826], ["O", 0.4138, 0.2896, 0.9243], ["Mg", 0.7264, 0.3447, 0.9176], ["O", 0.4576, 0.8009, 0.0943], ["Mg", 0.7745, 0.7802, 0.0543], ["O", 0.8438, 0.7568, 0.6477], ["O", 0.0498, 0.6322, 0.2748], ["O", 0.2177, 0.3827, 0.2848], ["O", 0.5289, 0.8088, 0.7906], ["Mg", 0.2097, 0.6212, 0.998], ["O", 0.6776, 0.5998, 0.7157], ["Mg", 0.3191, 0.9429, 0.3584], ["Mg", 0.5601, 0.4968, 0.7905], ["Mg", 0.6369, 0.5328, 0.0953], ["Mg", 0.6811, 0.8671, 0.84], ["O", 0.7233, 0.3816, 0.0824], ["Mg", 0.1064, 0.4768, 0.1885], ["Mg", 0.379, 0.4559, 0.9802], ["Mg", 0.9953, 0.919, 0.935], ["Mg", 0.5484, 0.9668, 0.4594], ["Mg", 0.0311, 0.7611, 0.6669], ["Mg", 0.0479, 0.488, 0.8845], ["Nb", 0.7931, 0.8531, 0.5255], ["O", 0.8325, 0.7552, 0.3991], ["Mg", 0.471, 0.7224, 0.9302], ["Mg", 0.0923, 0.9577, 0.1576], ["Mg", 0.7851, 0.0512, 0.9918], ["Nb", 0.4805, 0.1861, 0.0296], ["O", 0.4598, 0.2959, 0.1566], ["Mg", 0.187, 0.482, 0.4233], ["Mg", 0.7088, 0.2262, 0.1566], ["Mg", 0.964, 0.6882, 0.1407], ["O", 0.2995, 0.7463, 0.923], ["O", 0.7887, 0.74, 0.8873], ["O", 0.9937, 0.3397, 0.9699], ["Mg", 0.9216, 0.0096, 0.7141], ["O", 0.5397, 0.1503, 0.4771], ["Mg", 0.7243, 0.5323, 0.549], ["O", 0.5633, 0.0806, 0.1758], ["Mg", 0.0311, 0.2543, 0.5357], ["O", 0.0402, 0.896, 0.773], ["Mg", 0.3435, 0.7027, 0.2108], ["O", 0.2311, 0.5064, 0.5952], ["O", 0.5208, 0.1059, 0.7585], ["O", 0.2365, 0.8491, 0.2115], ["Mg", 0.2896, 0.6166, 0.7448], ["Mg", 0.1869, 0.1094, 0.9886], ["O", 0.9286, 0.8561, 0.084], ["Mg", 0.2242, 0.699, 0.5219], ["Mg", 0.5472, 0.2407, 0.6412], ["O", 0.3008, 0.9913, 0.7601], ["O", 0.8602, 0.4885, 0.6437], ["O", 0.7865, 0.0008, 0.8252], ["Nb", 0.7228, 0.1752, 0.4607], ["Mg", 0.0375, 0.508, 0.6219], ["O", 0.6675, 0.2623, 0.3169], ["O", 0.3064, 0.645, 0.3751], ["Mg", 0.3089, 0.8876, 0.048], ["Mg", 0.2007, 0.2048, 0.2934], ["O", 0.4455, 0.565, 0.6853], ["O", 0.5269, 0.5515, 0.955], ["O", 0.9854, 0.0989, 0.9426], ["Nb", 0.0079, 0.2319, 0.8325], ["Mg", 0.232, 0.3621, 0.7492], ["Mg", 0.9027, 0.3731, 0.3553], ["Mg", 0.3538, 0.1545, 0.7916], ["O", 0.6325, 0.8762, 0.5825], ["O", 0.4459, 0.4268, 0.4076], ["O", 0.7934, 0.5111, 0.3816], ["O", 0.7324, 0.0078, 0.4048], ["Mg", 0.244, 0.929, 0.6136], ["O", 0.7274, 0.158, 0.6232], ["O", 0.8355, 0.1087, 0.1453], ["Mg", 0.3778, 0.4362, 0.2456], ["O", 0.4834, 0.882, 0.3161], ["Mg", 0.9434, 0.6047, 0.4129], ["O", 0.0051, 0.9313, 0.3028], ["O", 0.7965, 0.6238, 0.1329], ["Mg", 0.9787, 0.2169, 0.1093], ["Nb", 0.8312, 0.6112, 0.7835], ["O", 0.2257, 0.7632, 0.6788], ["O", 0.6287, 0.3387, 0.7753], ["Mg", 0.3414, 0.1497, 0.505], ["O", 0.6457, 0.1764, 0.9779], ["Mg", 0.7775, 0.3328, 0.6733], ["O", 0.0054, 0.6206, 0.7713], ["O", 0.6591, 0.9111, 0.0146], ["Mg", 0.4659, 0.9513, 0.7059], ["O", 0.0561, 0.6657, 0.5208], ["O", 0.8829, 0.2209, 0.4403], ["Mg", 0.3937, 0.44, 0.5724], ["Nb", 0.5683, 0.9086, 0.1693], ["O", 0.9185, 0.9591, 0.5497], ["O", 0.964, 0.3718, 0.1988], ["O", 0.1918, 0.214, 0.8505], ["O", 0.0618, 0.379, 0.7414], ["O", 0.6649, 0.3583, 0.534], ["O", 0.0505, 0.5722, 0.0402], ["O", 0.004, 0.1589, 0.6796], ["Mg", 0.8452, 0.9602, 0.249], ["Mg", 0.7155, 0.6574, 0.3042], ["O", 0.3702, 0.0619, 0.0184], ["Mg", 0.2073, 0.865, 0.8302], ["Mg", 0.0536, 0.0068, 0.4456], ["O", 0.1519, 0.1523, 0.4625], ["Mg", 0.5613, 0.7061, 0.6444], ["O", 0.3465, 0.1189, 0.3321], ["O", 0.5624, 0.5667, 0.2493], ["O", 0.127, 0.1355, 0.1519], ["Mg", 0.6833, 0.1413, 0.795], ["O", 0.1564, 0.9342, 0.9915], ["O", 0.0283, 0.4214, 0.4655], ["Mg", 0.6255, 0.4249, 0.3723], ["Mg", 0.1091, 0.7868, 0.3349], ["Mg", 0.4979, 0.1936, 0.308], ["O", 0.8289, 0.4956, 0.8985], ["O", 0.8361, 0.2491, 0.819], ["Mg", 0.4735, 0.6087, 0.3957], ["O", 0.2439, 0.4983, 0.8705], ["O", 0.3918, 0.9716, 0.5376]]}, "run_times": ["r²SCAN and HSE06 on the channel's crystal in our DFT code (4 atoms): 11 s on 16 vCPUs (Intel Xeon).", "melt, quench and vibrations of the glass with PET-MAD, 6 runs (125 atoms): 2,268 to 2,381 s each on 4 vCPUs (AMD EPYC).", "r²SCAN relaxation of the glass in our DFT code, 6 runs (125 atoms): 158 to 848 s each on 16 vCPUs (Intel Xeon).", "levels of the glass in our DFT code, once with HSE06 and twice with dielectric-dependent PBE0, 6 runs (125 atoms): 310 to 612 s each on 16 vCPUs (AMD EPYC, Intel Xeon).", "melt and quench of the insulator on the channel with PET-MAD, 10 runs (308 atoms): 789 to 1,964 s each on 16 vCPUs (AMD EPYC, Intel Xeon).", "r²SCAN relaxation of the stack in our DFT code, 10 runs (398 atoms): 282 to 803 s each on 16 vCPUs (AMD EPYC, Intel Xeon)."]}